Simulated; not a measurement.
{"formula": "Pd4Ag", "space_group": "Immm", "property": "Bader charges", "method": {"name": "r²SCAN, with Bader's analysis of the density", "program": "our DFT code", "known_error": "In our tests on over 100 crystals, our DFT code's and VASP's mean charges of an element differed by 0.01 e in the median, and by about 0.3 e at most, in perchlorates, where our DFT code's match a calculation with all the electrons."}, "notes": ["Sites are numbered by element in the order of the structure's list, and are given only where an element's atoms differ by 0.05 e or more.", "A Bader charge is not an oxidation state: in a salt it's usually smaller, and in an alloy it also counts how the atoms share the space.", "Our own script averages the atoms' charges, and gives any maximum of the density on a bond between two like atoms of a non-metal or metalloid to those atoms.", "Electrons between the atoms, as in an electride, count as an atom's unless the density has a maximum there."], "caution": "The crystal's structure or ground state is in some doubt; see the notes after the results.", "values": {"mean_charges_e": {"Pd": -0.03, "Ag": 0.14}, "charges_of_unlike_sites_e": {"Pd1": -0.01, "Pd2": -0.06}, "mean_basin_volumes_Å3": {"Pd": 15.4, "Ag": 15.1}}, "structure": {"cell": {"a": 2.789, "b": 3.939, "c": 13.995}, "sites": [["Pd", "4i", 0, 0, 0.2014], ["Pd", "4i", 0, 0, 0.3978], ["Ag", "2a", 0, 0, 0]], "relaxed_in": "r²SCAN", "starting_structure": "a calculated one from the Alexandria database"}, "ground_state": {"method": "r²SCAN", "program": "our DFT code", "energy_above_hull_meV_per_atom": 17, "magnetic_order": "ferromagnetic", "kind_of_order_is_decided_in_this_method": false}, "notes_on_the_results": {"notes": ["The remaining notes are on the crystal's structure and ground state.", "The magnetic order is undecided, since the lowest states are too close to rank with confidence. DFT often gives a metal weak moments that the real one lacks, so this one's may not be real."]}, "run_times": {"this_property": ["Our DFT code, r²SCAN single point with Bader charges (5 atoms, 1,200 k-points, spin-polarised): 2.1 min on 4 vCPUs (Intel Xeon)."]}}